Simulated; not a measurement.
{"formula": "Mg2Rh4InSn", "space_group": "P4/mmm", "property": "Bader charges", "method": {"name": "r²SCAN, with Bader's analysis of the density", "program": "our DFT code", "known_error": "In our tests on over 100 crystals, our DFT code's and VASP's mean charges of an element differed by 0.01 e in the median, and by about 0.3 e at most, in perchlorates, where our DFT code's match a calculation with all the electrons."}, "notes": ["A Bader charge is not an oxidation state: in a salt it's usually smaller, and in an alloy it also counts how the atoms share the space.", "Our own script averages the atoms' charges, and gives any maximum of the density on a bond between two like atoms of a non-metal or metalloid to those atoms.", "Electrons between the atoms, as in an electride, count as an atom's unless the density has a maximum there.", "The values leave out spin–orbit coupling."], "structure": {"cell": {"a": 4.444, "c": 6.287}, "sites": [["Mg", "1a", 0, 0, 0], ["Mg", "1d", 0.5, 0.5, 0.5], ["Rh", "4i", 0, 0.5, 0.2461], ["In", "1b", 0, 0, 0.5], ["Sn", "1c", 0.5, 0.5, 0]], "relaxed_in": "r²SCAN", "starting_structure": "a calculated one from the Open Quantum Materials Database"}, "values": {"mean_charges_e": {"Mg": 1.61, "Rh": -1.07, "In": 0.5, "Sn": 0.55}, "mean_basin_volumes_Å3": {"Mg": 5.1, "Rh": 20.5, "In": 15.7, "Sn": 16.3}}, "ground_state": {"method": "r²SCAN", "program": "our DFT code", "energy_above_hull_meV_per_atom": 0, "magnetic_order": "none"}, "run_times": {"this_property": ["Our DFT code, r²SCAN single point with Bader charges (8 atoms, 720 k-points): 22 s on 4 vCPUs (AMD EPYC)."]}}